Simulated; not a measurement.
{"formula": "PtAg3Au12", "space_group": "P4/mmm", "property": "plasma frequency and Fermi velocity", "method": {"name": "r²SCAN", "program": "The DFT code and BoltzTraP2 26.3.1", "known_error": "In our tests on 28 metals, its plasma frequencies missed the measured ones by 13% in the median and were mostly too high, most of all in the magnets Fe and FeSn, at 1.7 and 2.6 times the measured."}, "notes": ["BoltzTraP2 interpolated the bands from 8809 irreducible k-points. The sums over the Fermi surface are at 300 K, without spin–orbit coupling. The plasma frequency is Drude's, unscreened. All electrons are taken to have one mean free path λ, which isn't calculated. Correlations that make electrons heavier are left out."], "structure": {"cell": {"a": 4.112, "c": 16.375}, "sites": [["Pt", "1a", 0, 0, 0], ["Ag", "1b", 0, 0, 0.5], ["Ag", "2g", 0, 0, 0.2475], ["Au", "1c", 0.5, 0.5, 0], ["Au", "1d", 0.5, 0.5, 0.5], ["Au", "2h", 0.5, 0.5, 0.2484], ["Au", "4i", 0, 0.5, 0.1227], ["Au", "4i", 0, 0.5, 0.374]], "relaxed_in": "r²SCAN", "starting_structure": "a calculated one from the Alexandria database"}, "values": {"plasma_frequency_eV": 6.95, "rms_fermi_velocity_1e5_m_per_s": 10.9, "resistivity_times_mean_free_path_1e-16_ohm_m2": 11.7, "lowest_plasma_frequency_eV": 6.88, "highest_plasma_frequency_eV": 7.08, "resistivity_times_mean_free_path_along_best_axis_1e-16_ohm_m2": 11.1, "resistivity_times_mean_free_path_along_worst_axis_1e-16_ohm_m2": 11.9}, "ground_state": {"method": "r²SCAN", "program": "dft", "energy_above_hull_meV_per_atom": 9, "magnetic_order": "none"}, "notes_on_the_results": {"notes": ["The plasma frequency is 6.88 eV in the ab plane and 7.08 along c, with a root mean square of 6.95. On their own k-mesh, these sums have 0.27 states per eV and atom at the Fermi level.", "The resistivity times λ is 11.9 × 10⁻¹⁶ Ω m² in the ab plane and 11.1 along c, with a harmonic mean of 11.7."]}, "run_times": {"this_property": ["r²SCAN single point with band energies, 35 runs (16 atoms, 196 k-points): from 9 s (bands at 40 k-points) to 76 s (bands at 529 k-points) on 16 vCPUs, summing to 23 min.", "BoltzTraP2, band interpolation and Boltzmann transport, 5 runs (16 atoms, 12 bands): from 18 s (40 irreducible k-points) to 33 s (1,224 irreducible k-points) on 4 vCPUs (AMD EPYC), summing to 1.9 min.", "BoltzTraP2, band interpolation and Boltzmann transport, 2 runs (16 atoms, 12 bands): 86 s (3,174 irreducible k-points) and 7.1 min (8,809 irreducible k-points) on 32 vCPUs (Intel Xeon).", "Together these used 11 vCPU-hours."]}}